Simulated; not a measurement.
{"formula": "RbYPuCl6", "space_group": "P-31c", "property": "relaxed structure and formation energy", "method": {"name": "r²SCAN+rVV10", "program": "dft", "known_error": "On compounds of Pa to Cm in our tests, with or without rVV10, it missed over 50 measured formation enthalpies by 0.07 to 0.08 eV per atom and 147 volumes by 2.2% on average."}, "notes": ["A learned potential took the relaxation's first steps, and DFT finished it. No distortion of lower symmetry was looked for, except any that an order of spins or orbitals brings, so the crystal may be unstable against one.", "The values with spin–orbit coupling rest on a further run, with no atom moved and the spins started along c. All the others leave it out. With Pa to Cm we haven't tested the coupling's effect on the formation energy against measurement, and it can differ much between functionals and between programs.", "The hull is built from a list of measured and predicted phases of these elements, in the same method. Most of those were relaxed by a learned potential and then loosely by DFT, which in a few left the potential's cell as it was.", "In our tests the cohesive energies of 22 transition metals missed by 0.4 eV per atom on average, and a compound carries its elements' errors in proportion.", "In our tests the cohesive energies of Th to Cm missed by up to 1 eV per atom.", "The density takes Pu's mass number as 244.", "Our list of phases has no other structure of this formula, so none was compared.", "A partly filled 5f shell has several states in r²SCAN, and a calculation can end in one that is up to 0.1 eV per atom above the lowest, with another gap and another ranking of the magnetic orders.", "The moments on plutonium are the spins alone, without the orbital moment, which opposes the spin and is usually as large or larger. The real moments on plutonium, and their order, may be quite different, or they may vanish. With five 5f electrons plutonium's real moment is about 1 μB at most, and with six it is zero, so a larger spin here doesn't mean a larger real moment.", "Plutonium has no stable isotope, so this crystal is radioactive.", "Its two gaps alone don't show whether spin–orbit coupling has inverted the bands.", "With spin–orbit coupling a gap in r²SCAN+rVV10 is usually too narrow, unless the bands are inverted, so it needn't be nearer the real one than the gap without.", "r²SCAN+rVV10 can choose the wrong magnetic order, or give one to a crystal that really has none."], "caution": "Some of these results are doubtful; see the notes after them.", "values": {"formation_energy_eV_per_atom": -2.468, "energy_above_hull_meV_per_atom": 64, "cohesive_energy_eV_per_atom": 4.33, "band_gap_eV": 0.7, "gap_is_direct": true, "least_direct_gap_eV": 0.7, "density_g_per_cm3": 3.5, "volume_Å3_per_atom": 33.23, "magnetic_order": "ferromagnetic", "kind_of_order_is_decided_in_this_method": false, "net_moment_μB_per_formula_unit": 6.0, "formation_energy_with_spin_orbit_eV_per_atom": -2.432, "band_gap_with_spin_orbit_eV": 0.44, "dimensions_of_bonding": 3, "is_polar": false, "nearest_neighbours_Å": {"Y–Cl": 2.65, "Pu–Cl": 2.84, "Rb–Cl": 3.23}, "neighbours": {"Rb": "6 Cl at 3.23 Å [RbCl₆ octahedron]", "Y": "6 Cl at 2.65 Å [YCl₆ octahedron, angles 85 to 96°]", "Pu": "6 Cl at 2.84 Å [PuCl₆ octahedron, angles 78 to 96°]", "Cl": "1 Y at 2.65 Å, 1 Pu at 2.84 Å and 1 Rb at 3.23 Å"}, "lowest_mixture_of_other_formulas": [{"formula": "RbY2Cl7", "space_group": "Pnma", "share_of_atoms": 0.37, "formation_energy_eV_per_atom": -2.672, "structure_is_from": "the Materials Project"}, {"formula": "Pu2Cl5", "space_group": "C2/c", "share_of_atoms": 0.311, "formation_energy_eV_per_atom": -2.505, "structure_is_from": "OQMD"}, {"formula": "Rb2YCl5", "space_group": "Pnma", "share_of_atoms": 0.296, "formation_energy_eV_per_atom": -2.575, "structure_is_from": "Alexandria"}, {"formula": "Pu", "share_of_atoms": 0.022}], "energy_above_that_mixture_meV_per_atom": 64}, "structure": {"cell": {"a": 7.22, "c": 13.25}, "sites": [["Rb", "2b", 0, 0, 0], ["Y", "2c", "1/3", "2/3", 0.25], ["Pu", "2d", "2/3", "1/3", 0.25], ["Cl", "12i", 0.0199, 0.3827, 0.1346]], "relaxed_in": "r²SCAN+rVV10", "before_relaxation": {"source": "a calculated one from the Alexandria database", "space_group": "P-31c", "cell": {"a": 7.198, "c": 14.432}, "sites": [["Rb", "2b", 0, 0, 0], ["Y", "2c", "1/3", "2/3", 0.25], ["Pu", "2d", "2/3", "1/3", 0.25], ["Cl", "12i", 0.017, 0.3781, 0.1427]]}}, "notes_on_the_results": {"notes": ["Through its 6 Cl, Y shares edges with 3 Pu. Through its 6 Cl, Pu shares edges with 3 Y. That count leaves out Rb.", "The formation energy is relative to bcc Rb, hcp Y (ferromagnetic in r²SCAN+rVV10, unlike the real metal; the moments lower that metal by about 40 meV per Y atom), distorted δ-Pu (not its usual form, antiferromagnetic in r²SCAN+rVV10, unlike the real metal) and Cl₂ molecules.", "The magnetic order is undecided, since the lowest states are too close to rank with confidence. The spins lie 7.2 Å or more apart and hardly couple, so they would be paramagnetic at all but the lowest temperatures.", "The band gap is direct, at M. Both edges of the gap belong to the majority spin. The valence bands are as high at Γ, to within 0.01 eV. r²SCAN puts the filled 5f levels of plutonium too high and the empty ones too low, so the real gap may be much wider than r²SCAN's, as it was by 1.5 to 2 eV in our tests of three dioxides."]}, "run_times": {"relaxation_and_ground_state": ["The learned potential PET-OMat, first guess at the structure, which DFT may not use (18 atoms): 10 s on 4 vCPUs (AMD EPYC).", "r²SCAN+rVV10 single point, 17 runs (spin-polarised): from 12 s (18 atoms, 48 k-points, light settings) to 88 s (18 atoms, 96 k-points) on 16 vCPUs, summing to 11 min.", "r²SCAN+rVV10 relaxation, 4 runs (spin-polarised): from 30 s (18 atoms, 48 k-points, 2 steps) to 3.9 min (36 atoms, 16 k-points, 10 steps) on 16 vCPUs, summing to 9.0 min.", "r²SCAN+rVV10 single point with band energies, 3 runs (18 atoms, spin-polarised): from 54 s (75 k-points, bands at 21 k-points) to 87 s (75 k-points, bands at 37 k-points) on 16 vCPUs (Intel Xeon), summing to 3.5 min.", "r²SCAN+rVV10+SOC single point with band energies, 2 runs (18 atoms, 32 k-points): 1.7 min (bands at 11 k-points) and 20 min (with a search for the band edges over many further k-points) on 16 vCPUs.", "Together these used 12 vCPU-hours."]}}